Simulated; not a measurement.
{"formula": "YSn3", "space_group": "Amm2", "property": "orbital make-up of the electronic states", "method": {"name": "r²SCAN, with Löwdin's projections of the states", "program": "our DFT code", "known_error": "In our tests on 61 crystals, our DFT code and VASP agreed within 0.05 eV on a centre and 1 point on a share nine times in ten, but another choice of orbitals often changes a share by 10 to 60% of itself, and typically moves a centre by 0.1 eV, or by 0.3 for an early metal's d and 0.7 for a metal's p."}, "notes": ["Our DFT code projects the states on free atoms' orbitals, made orthogonal by Löwdin's method, and our own script averages over energy, so counts and shares are approximate.", "A shell's centre is the mean energy of the middle 80% of its filled states, over all its element's atoms, and its marks are the means around their 10% and 90% points. Its count includes its share of the bonds, so a formally empty shell has one too.", "Energies are from the Fermi level, and states are counted down to −17 eV. A shell may have gaps between its marks, so its centre is a mean and needn't be a level. Weight in a distant band can pull a mark far out, and the centre too.", "Densities of states are of both spins, and are converged to about 5%, except beside narrow peaks and in dips. Those at the Fermi level are averaged over about 0.1 eV, so beside a steep edge they take in its tail.", "The rest of the states lies in shells that aren't named, such as most elements' outer s, or in no orbital, as between the atoms. Most metals' empty p shells aren't projected on, so their neighbours' counts and shares take in part of that weight.", "The d shell of Y is wide enough to take in part of the neighbours' states, so its weight in the filled states and at the Fermi level can be too high.", "These states are calculated without spin–orbit coupling, which would split Sn 5p.", "The remaining notes are on the crystal's structure and ground state.", "A real form can lie above another if it is made at high pressure or temperature. DFT can also misrank two forms, as r²SCAN puts rutile above anatase, and hcp Co above bcc.", "r²SCAN puts grey tin, the reference for Sn, about 0.1 eV per atom too far below white tin, the metal (against the real difference in Mehl et al., arXiv:2010.07168). So a metal's formation energy can be about 0.1 eV too high for each Sn atom, as our fit to measured intermetallics also finds, with a wide scatter. That changes its energy above the hull only where elemental Sn is a competing phase."], "caution": "The crystal's structure or ground state is in some doubt; see the notes after the results.", "structure": {"cell": {"a": 4.415, "b": 4.407, "c": 22.212}, "sites": [["Y", "2a", 0, 0, 0], ["Y", "2b", 0.5, 0, 0.2726], ["Sn", "2a", 0, 0, 0.1509], ["Sn", "2a", 0, 0, 0.3875], ["Sn", "2a", 0, 0, 0.7644], ["Sn", "2b", 0.5, 0, 0.526], ["Sn", "2b", 0.5, 0, 0.6581], ["Sn", "2b", 0.5, 0, 0.8881]], "relaxed_in": "r²SCAN", "starting_structure": "a calculated one from the Materials Project"}, "values": {"filled_shells": {"Y 4d": {"electrons_per_atom": 2.2, "centre_eV": -2.21, "lower_mark_eV": -7.1, "upper_mark_eV": -0.4}, "Sn 5s": {"electrons_per_atom": 1.5, "centre_eV": -7.03, "lower_mark_eV": -9.8, "upper_mark_eV": -2.6}, "Sn 5p": {"electrons_per_atom": 2.5, "centre_eV": -2.77, "lower_mark_eV": -7.5, "upper_mark_eV": -0.6}}, "states_at_the_fermi_level_per_eV_per_atom": 0.45, "mean_states_per_eV_per_atom_in_ranges_from_the_fermi_level": {"−1.5 to 0 eV": 0.59, "−0.3 to 0 eV": 0.48, "0 to 0.3 eV": 0.42, "0 to 1.5 eV": 0.48}, "shares_at_the_fermi_level_percent": {"Sn 5p": 58, "Y 4d": 31, "Sn 5s": 8, "the rest": 3}, "states_at_the_fermi_level_per_eV_per_atom_of_its_element": {"Y 4d": 0.56, "Sn 5s": 0.046, "Sn 5p": 0.34}}, "ground_state": {"method": "r²SCAN", "program": "our DFT code", "energy_above_hull_meV_per_atom": 118, "magnetic_order": "none"}, "notes_on_the_results": {"notes": ["Within 1.5 eV of the Fermi level the density of states, per eV and atom and averaged over about 0.1 eV, is highest (0.68) at −0.65 eV. Within 1.5 eV of the Fermi level it is lowest (0.41) at +0.25 eV.", "The remaining notes are on the crystal's structure and ground state.", "Another structure of this formula, one built by analogy with a form of YGe₃, in space group Cmcm, lies 113 meV per atom below the crystal."]}, "run_times": {"this_property": ["Our DFT code, r²SCAN single point with density of states (8 atoms, 8×8×8 k-mesh, 15×15×15 k-mesh for the density of states): 61 s on 16 vCPUs (AMD EPYC)."]}}